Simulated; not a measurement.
{"formula": "TiAu4Zn", "space_group": "C2/m", "property": "optical response and colour of a metal", "method": {"name": "r²SCAN", "program": "dft", "known_error": "In our tests on 21 metals, its reflectance near 633 nm missed the measured one by 4 percentage points in the median, but by 19 to 28 in copper, TiN and AuAl₂, and in an earlier test by 38 in VN."}, "notes": ["The spectrum is that of independent particles, without local fields or spin–orbit coupling. The free electrons' damping isn't calculated, but taken as 0.1 eV. The transitions between bands are smeared by 0.1 eV, and their lifetimes, which would smooth peaks and dips, are left out.", "A reflectance is a flat surface's at normal incidence, and the colour is that of its mirror reflection in daylight. They and ε are means over polarisations. The film is free-standing and has that mean ε, and the sunlight is AM1.5G. The sphere is far smaller than the wavelength, and a value for a range is a mean over photon energy. The dip is the lowest clear local minimum from 390 to 750 nm, and its place is only rough.", "r²SCAN puts the filled d bands of Au too high, so any transitions from them begin too low, in a true metal by some tenths of an eV.", "The lowest plasmon is taken as the first energy at which ε₁ rises through zero with an ε₂ under 2, or under 5 if that zero is sharp. The strongest peak of energy loss can lie far higher. Over 8 eV ε₁ often grazes zero, so the plasmon can be many eV wide, and another zero could have counted. Its energy hasn't been tested against measurement."], "structure": {"cell": {"a": 9.234, "b": 3.455, "c": 6.645, "beta": 109.61}, "sites": [["Ti", "2a", 0, 0, 0], ["Au", "4i", 0.3336, 0, 0.1668], ["Au", "4i", 0.3461, 0, 0.6679], ["Zn", "2c", 0, 0, 0.5]], "relaxed_in": "r²SCAN", "starting_structure": "a calculated one from the Alexandria database"}, "values": {"unscreened_plasma_energy_of_free_electrons_eV": 4.16, "least_unscreened_plasma_energy_over_polarisations_eV": 3.19, "polarisation_of_plasmon_and_onset": "in the direction in which the crystal conducts best", "lowest_plasmon_eV": 10.84, "interband_onset_eV": null, "reflectance_percent": {"450 nm": 46, "550 nm": 51, "633 nm": 54, "650 nm": 54}, "permittivity_at_633_nm": {"ε1": 3.9, "ε2": 24}, "dip_in_reflectance": {"wavelength_nm": 460, "reflectance_percent": 46}, "interband_ε2": {"0.5 eV": 31, "0.75 eV": 23, "1 eV": 24, "1.25 eV": 26, "1.5 eV": 23, "2 eV": 23, "3 eV": 20, "5 eV": 8.0}, "colour_CIELAB": {"L*": 77, "a*": 2, "b*": 4, "C*": 5}, "sunlight_absorbed_by_an_opaque_piece_percent": 46, "daylight_through_a_10_nm_film_percent": 23, "width_of_hyperbolic_range_eV": 0.0, "absorption_of_a_small_sphere_in_water_um2_per_um3": {"400 to 700 nm": 11, "700 to 1350 nm": 4.8}, "mean_interband_ε2_from_800_to_2500_nm": 25}, "ground_state": {"method": "r²SCAN", "program": "dft", "energy_above_hull_meV_per_atom": 13, "magnetic_order": "none"}, "notes_on_the_results": {"notes": ["The free electrons' plasma energy is 4.16 eV (4.7 along c, 4.4 along b and 3.2 perpendicular to the bc plane). The plasmon is given for light polarised in the direction in which the crystal conducts best. That polarisation's ε₁ first rises through zero at 0.94 eV, but with an ε₂ of 24 that is too damped to count as a plasmon. The lowest zero that is sharp, or has little loss, is the plasmon at 10.84 eV.", "Up to 8 eV, the mean ε₂ of the transitions between bands has a local peak of 24 at 3.3 eV. For light polarised in the direction in which the crystal conducts best, the ε₂ of the transitions between bands is already over 1 at 0.3 eV, the lowest energy that is looked at, so no onset is given. A clear window, in which it stays under 1 just above the plasmon, is looked for only where the plasmon lies under 5 eV.", "At 633 nm, by axis, ε is −0.80 + 22i along b, 2.6 + 27i at 30° from c and 9.7 + 21i at 50° from a. Depending on the polarisation, the reflectance runs from 50 to 57%, a contrast of 7 points.", "The absorption of a small sphere of it in water has no strong, clear peak between 0.5 and 5 eV, but rises to 66 μm² per μm³ by 5 eV. The sphere's plasmon needs ε₁ near −3.5 and a small ε₂.", "From 1.90 eV to 2.29 eV, ε₁ is negative for one polarisation and positive for another, and that is the widest of several such stretches. But to count as hyperbolic it has to be larger in size than ε₂ in both, and no such range is 0.05 eV wide. Within that stretch it comes nearest at 2.08 eV, where ε is −1.5 + 19i along b and 9.3 + 20i at 47° from a."]}, "run_times": {"this_property": ["r²SCAN single point with independent-particle optics (6 atoms, 750 k-points, 87 bands, k·p interpolation between the k-points): 2.0 min on 4 vCPUs (AMD EPYC)."]}}